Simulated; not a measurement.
{"what": "The passage of one Sr atom through monolayer 1H-MoSe₂ with one Mo vacancy.", "series": ["Metals through monolayer 1H-MoSe₂ with one Mo vacancy (the metal changes)", "Sr through openings in monolayer 1H-MoSe₂ (the opening changes)", "Sr through sheets with one metal vacancy (the sheet changes)"], "method": "Plane-wave PAW DFT in our DFT code, with a smooth cutoff about 450 eV, Gaussian smearing of 0.01 eV, a dipole correction and a search for lower electronic states at each minimum and top. Structures, and every value that names no other method, are from r²SCAN+rVV10 on Γ alone, at its own lattice constant. The values of HSE06+rVV10, rev-vdW-DF2, RPBE are single points at those structures, and not their own minima or saddles. HSE06's rVV10 has our DFT code's own fitted damping. RPBE has no dispersion. Each value under energies includes the change that r²SCAN+rVV10 gave on a Γ-centred 3×3 k-mesh. The periodic cell is neutral, with one guest, and the sheet free-standing, with no substrate, metal film or field. Energies are static, with no zero-point or thermal terms, and with collinear spin and no spin–orbit coupling.", "search": "The learned potential PET-MAD-S 1.6 proposed the structures: it dropped the atom on up to ten spots of each face (or of one, where they're alike) and put it at 16 random places in the sheet, all within 2.5 Å of the defect's middle, and relaxed 2 ways through, of which 1 had its minima relaxed in DFT. The minima and tops given here were then relaxed in r²SCAN+rVV10, with every atom free and the cell fixed, the tops by a climbing elastic band. The atom was also dropped into the widest channel in r²SCAN+rVV10 itself. The path is the lowest over all those hops, which may be joined through copies by symmetry. Hops that looked far lower than the highest weren't climbed. No path was tried on which the atom stays behind in place of one of the sheet's, so a lower route may exist.", "lab_check": "The barriers are unchecked, as we found no measured one for a metal's passage through a known opening. Against related measurements, mostly on supported sheets or bulk crystals, r²SCAN+rVV10 missed two of our marks. Taking a top under the free atom's energy plus 0.3 eV as passable, it gave 4 of 5 reported outcomes (3 of them inferred with DFT's help), but not the only one that was blocked, Au at bilayer silica. For K on graphene it gave a binding 46% (0.46 eV) stronger, and a height just over 7% lower, than those on graphite, against marks of 25% and 7%. It met our marks on 6 bond lengths in graphene's holes (1.2% off on average; 4 are EXAFS fits of N-doped carbon powders) and on adatoms' sites and magnetism (5 of 6 right, but not Co's site).", "known_errors": "The search can miss a lower path or minimum. A second one, with other random starts and twice the effort, moved 5 of 58 random cases' barriers by over 0.1 eV: one down by 0.4 eV (53%), and four up by 8 to 14%. Another learned potential led DFT to a barrier over 0.1 eV lower in 2 of 27 (by 4 to 5%), and to such a deeper minimum in 1 of 28 (by 7% of its binding). Cells about twice as large moved 10 barriers by 0.05 eV on average (1.5% of their mean, but 45% of the smallest), and their binding energies by up to 7%, though the cases that depend most on the k-mesh weren't among them. In 4 cases VASP, on the same structures, differed by up to 0.02 eV in the barrier (at most 8%) and up to 0.13 eV in the binding energy (29% of that one).", "definitions": "A minimum counts if the guest has pulled none of the sheet's atoms from its place and lies within 3.3 Å of the defect's axis, or else only where no other was found. A landing is the lowest such one that an atom dropped from that side relaxed into, which can lie within the sheet, or at which the proposed paths stopped at over 2.2 Å from the middle on that side, if the way from there has the same top. A barrier is the path's top over that landing, so it leaves out the energy to get away again afterwards. The binding energy is the free atom's and the empty sheet's, less that of the deepest minimum that counts, which needn't lie on the path. A height is over the sheet's middle plane, as that lies about the atom. The solid metal is fcc Sr.", "empty_sheet": {"cell": "Mo26Se54", "unstrained_lattice_constant_A": 3.304, "faces_are_alike": true, "widest_straight_channel_radius_to_the_nuclei_A": 1.9, "cell_moment_muB": {"r²SCAN+rVV10": 4.0, "HSE06+rVV10": 4.0, "rev-vdW-DF2": 4.0, "RPBE": 4.0}, "highest_filled_and_lowest_empty_level_from_the_upper_vacuum_eV": {"r²SCAN+rVV10": [-5.33, -4.96], "HSE06+rVV10": [-5.62, -4.79]}, "about": "This is the lowest form that was found from starts near the plain cut. One whose atoms have hopped to other sites could be lower.", "largest_move_as_the_opening_relaxed_A": 0.11}, "free_atom_moment_muB": {"r²SCAN+rVV10": 0.0, "HSE06+rVV10": 0.0, "rev-vdW-DF2": 0.0, "RPBE": 0.0}, "outcome": "A trap lies on the path, out of which the atom has to climb about 1.7 eV in r²SCAN+rVV10, more than the barrier from above. In r²SCAN+rVV10 the opening holds the atom 3.7 eV more tightly than the perfect sheet does, so getting away costs more than passing.", "energies": {"barrier_from_above_eV": {"r²SCAN+rVV10": 0.92, "HSE06+rVV10": 0.62, "rev-vdW-DF2": 0.88, "RPBE": 0.95}, "binding_energy_eV": {"r²SCAN+rVV10": 5.15, "HSE06+rVV10": 5.42, "rev-vdW-DF2": 4.45, "RPBE": 3.61}, "top_over_the_free_atom_eV": {"r²SCAN+rVV10": -3.5, "HSE06+rVV10": -3.71, "rev-vdW-DF2": -2.82, "RPBE": -2.2}, "top_over_the_deepest_minimum_eV": {"r²SCAN+rVV10": 1.65, "HSE06+rVV10": 1.72, "rev-vdW-DF2": 1.63, "RPBE": 1.41}, "deepest_minimum_over_the_solid_metal_eV": {"r²SCAN+rVV10": -3.17}, "top_over_the_solid_metal_eV": {"r²SCAN+rVV10": -1.52}, "deepest_minimum_over_an_adatom_on_the_perfect_sheet_eV": {"r²SCAN+rVV10": -3.69, "HSE06+rVV10": -4.12, "rev-vdW-DF2": -3.45, "RPBE": -3.2}, "top_over_an_adatom_on_the_perfect_sheet_eV": {"r²SCAN+rVV10": -2.04, "HSE06+rVV10": -2.4, "rev-vdW-DF2": -1.82, "RPBE": -1.79}}, "agreement": {"barrier_from_above": "The 4 functionals span 0.33 eV (36% of r²SCAN+rVV10's value), and agree on the sign.", "binding_energy": "The 4 functionals span 1.81 eV (35% of r²SCAN+rVV10's value), and agree on the sign.", "top_over_the_free_atom": "The 4 functionals span 1.51 eV (43% of r²SCAN+rVV10's value), and agree on the sign."}, "landing_from_above": {"height_A": 3.49, "nearest_neighbours_A": {"Se": [2.82, 2.82, 2.82]}, "guest_hirshfeld_moment_muB": 0.01, "guest_bader_charge_e": 1.5, "largest_move_of_a_sheet_atom_A": 0.43, "cell_moment_muB": {"r²SCAN+rVV10": 2.0, "HSE06+rVV10": 2.0, "rev-vdW-DF2": 2.0, "RPBE": 2.0}, "highest_filled_and_lowest_empty_level_from_the_upper_vacuum_eV": {"r²SCAN+rVV10": [-4.27, -3.9], "HSE06+rVV10": [-4.56, -3.77]}}, "deepest_minimum": {"height_A": -0.01, "nearest_neighbours_A": {"Se": [2.85, 2.85, 2.85, 2.85, 2.85, 2.85], "Mo": [3.47, 3.47, 3.48, 3.48, 3.48, 3.48]}, "guest_hirshfeld_moment_muB": 0.07, "guest_bader_charge_e": 1.32, "largest_move_of_a_sheet_atom_A": 0.47, "cell_moment_muB": {"r²SCAN+rVV10": 2.0, "HSE06+rVV10": 2.0, "rev-vdW-DF2": 2.0, "RPBE": 2.0}, "highest_filled_and_lowest_empty_level_from_the_upper_vacuum_eV": {"r²SCAN+rVV10": [-5.47, -5.2], "HSE06+rVV10": [-5.71, -5.2]}}, "top_of_the_path": {"height_A": 2.08, "nearest_neighbours_A": {"Se": [2.71, 2.74, 2.74]}, "guest_hirshfeld_moment_muB": 0.01, "guest_bader_charge_e": 1.47, "largest_move_of_a_sheet_atom_A": 1.33, "cell_moment_muB": {"r²SCAN+rVV10": 2.0, "HSE06+rVV10": 2.0, "rev-vdW-DF2": 2.0, "RPBE": 2.0}, "highest_filled_and_lowest_empty_level_from_the_upper_vacuum_eV": {"r²SCAN+rVV10": [-4.87, -4.49], "HSE06+rVV10": [-5.18, -4.39]}, "energy_of_bending_the_sheet_alone_eV": 2.37}, "path": {"about": "From above to below, in r²SCAN+rVV10, without the finer mesh. Energies count from the landing from above, and the images' include the smearing's entropy.", "steps": [{"minimum_eV": 0.0, "height_A": 3.49, "nearest_neighbours_A": {"Se": [2.82, 2.82, 2.82]}}, {"hop": "climbed", "top_eV": 0.94, "images_height_A": [3.49, 3.06, 2.08, 1.27, 0.7, 0.33, -0.01], "images_eV": [0.0, 0.33, 0.94, 0.37, -0.4, -0.68, -0.72], "images_cell_moment_muB": [2.0, 2.0, 2.0, 2.0, 2.0, 2.0, 2.0]}, {"minimum_eV": -0.72, "height_A": -0.01, "nearest_neighbours_A": {"Se": [2.85, 2.85, 2.85, 2.85, 2.85, 2.85], "Mo": [3.47, 3.47, 3.48, 3.48, 3.48, 3.48]}}, {"hop": "a copy of another by symmetry", "top_eV": 0.94, "images_height_A": [0.01, -0.33, -0.7, -1.27, -2.08, -3.06, -3.49], "images_eV": [-0.72, -0.68, -0.4, 0.37, 0.94, 0.33, 0.0], "images_cell_moment_muB": [2.0, 2.0, 2.0, 2.0, 2.0, 2.0, 2.0]}, {"minimum_eV": 0.0, "height_A": -3.49, "nearest_neighbours_A": {"Se": [2.82, 2.82, 2.82]}}], "crosses_this_far_from_the_axis_A": 0.0}, "structures": {"about": "Cartesian positions in Å, from r²SCAN+rVV10, of the guest and of 24 of the sheet's atoms about its way.", "cell": [[14.866, 8.583, 0.0], [-14.866, 8.583, 0.0], [0.0, 0.0, 17.0]], "empty": ["Mo 3.31 0.01 0.00", "Se 4.94 -0.96 1.66", "Se 4.94 -0.96 -1.66", "Se -3.25 1.88 1.64", "Se -3.25 1.88 -1.64", "Se 1.57 -0.91 1.59", "Se 1.57 -0.91 -1.59", "Mo -1.61 2.92 0.00", "Se 0.03 1.91 1.59", "Se 0.03 1.91 -1.59", "Mo 1.69 2.92 0.00", "Se 3.31 1.91 1.66", "Se 3.31 1.91 -1.66", "Se 1.66 4.81 1.67", "Se 1.66 4.81 -1.67", "Mo -1.68 -2.93 0.00", "Se 0.00 -3.82 1.66", "Se 0.00 -3.82 -1.66", "Mo 1.65 -2.88 0.00", "Se 3.30 -3.80 1.66", "Se 3.30 -3.80 -1.66", "Mo -3.33 -0.07 0.00", "Se -1.64 -0.98 1.59", "Se -1.64 -0.98 -1.59"], "landing_from_above": ["Sr 0.00 -0.04 3.60", "Mo 3.41 -0.02 0.06", "Se 5.07 -0.99 1.67", "Se 4.99 -0.96 -1.66", "Se -3.32 1.92 1.69", "Se -3.28 1.89 -1.61", "Se 1.91 -1.08 1.80", "Se 1.66 -0.92 -1.46", "Mo -1.67 2.90 0.05", "Se 0.00 2.12 1.79", "Se 0.00 1.82 -1.50", "Mo 1.67 2.90 0.05", "Se 3.32 1.92 1.69", "Se 3.28 1.88 -1.61", "Se 1.67 4.84 1.66", "Se 1.65 4.75 -1.66", "Mo -1.75 -2.86 0.02", "Se 0.00 -3.77 1.64", "Se 0.00 -3.72 -1.63", "Mo 1.75 -2.87 0.02", "Se 3.38 -3.88 1.65", "Se 3.33 -3.82 -1.67", "Mo -3.41 -0.02 0.06", "Se -1.91 -1.08 1.80", "Se -1.67 -0.92 -1.47"], "deepest_minimum": ["Sr 0.00 0.00 -0.01", "Mo 3.48 -0.09 0.00", "Se 5.09 -1.01 1.68", "Se 5.09 -1.01 -1.68", "Se -3.25 1.88 1.62", "Se -3.25 1.88 -1.62", "Se 1.96 -1.13 1.72", "Se 1.97 -1.14 -1.73", "Mo -1.66 3.06 0.00", "Se 0.00 2.27 1.73", "Se 0.00 2.27 -1.73", "Mo 1.66 3.06 0.00", "Se 3.25 1.88 1.62", "Se 3.25 1.88 -1.62", "Se 1.67 4.91 1.68", "Se 1.67 4.92 -1.68", "Mo -1.83 -2.96 0.00", "Se 0.00 -3.75 1.62", "Se 0.00 -3.75 -1.62", "Mo 1.83 -2.96 0.00", "Se 3.42 -3.91 1.68", "Se 3.42 -3.91 -1.68", "Mo -3.48 -0.09 0.00", "Se -1.96 -1.13 1.73", "Se -1.97 -1.14 -1.73"], "top_of_the_path": ["Sr 0.19 -0.11 2.45", "Mo 3.50 -0.10 0.30", "Se 5.30 -1.04 1.74", "Se 4.92 -0.96 -1.58", "Se -3.35 1.93 1.66", "Se -3.24 1.87 -1.62", "Se 2.53 -1.46 2.32", "Se 1.46 -0.84 -0.77", "Mo -1.70 3.02 0.06", "Se -0.06 2.57 1.95", "Se -0.02 1.92 -1.38", "Mo 1.63 3.01 0.12", "Se 3.29 1.96 1.79", "Se 3.19 1.78 -1.46", "Se 1.69 4.99 1.65", "Se 1.64 4.76 -1.68", "Mo -1.79 -2.91 0.12", "Se -0.05 -3.83 1.79", "Se 0.05 -3.65 -1.47", "Mo 1.83 -2.98 0.30", "Se 3.54 -4.07 1.74", "Se 3.29 -3.78 -1.58", "Mo -3.46 -0.03 0.06", "Se -2.26 -1.23 1.95", "Se -1.67 -0.95 -1.38"]}, "run_times": ["relaxation with r²SCAN+rVV10 in our DFT code (3 atoms): 7 s on 8 vCPUs (AMD EPYC).", "starting structures, relaxed by the learned potential PET-MAD-S 1.6 (80 atoms): 45 s on 4 vCPUs (AMD EPYC).", "r²SCAN+rVV10 relaxations in our DFT code, with searches for lower electronic states, 27 runs (80 to 81 atoms): 198 to 1,322 s each on 16 vCPUs (AMD EPYC, Intel Xeon).", "a search for resting places and paths, by the learned potential PET-MAD-S 1.6 (81 atoms): 339 s on 8 vCPUs (AMD EPYC).", "r²SCAN+rVV10 climbing elastic band in our DFT code, with a search for lower electronic states at its top (81 atoms): 2,116 s on 16 vCPUs (Intel Xeon).", "single points in our DFT code, with searches for lower electronic states, by r²SCAN+rVV10, rev-vdW-DF2, RPBE, 5 runs (1 to 81 atoms): 79 to 4,996 s each on 16 vCPUs (AMD EPYC, AMD EPYC 9755, Intel Xeon).", "HSE06+rVV10 single point in our DFT code, started from r²SCAN+rVV10's, with searches for lower electronic states, 3 runs (81 atoms): 58 to 106 s each on one H100.", "single points in our DFT code, with searches for lower electronic states, by r²SCAN+rVV10 (80 atoms): 1,524 s on 16 vCPUs (Intel Xeon).", "HSE06+rVV10 single point in our DFT code, started from r²SCAN+rVV10's, with searches for lower electronic states, 2 runs (1 to 80 atoms): 13 to 81 s each on one H200.", "r²SCAN+rVV10 relaxation of the solid metal in our DFT code (1 atoms): 110 s on 8 vCPUs (AMD EPYC)."]}